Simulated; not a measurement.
{"formula": "Cu2HgSiSe3S", "space_group": "Cm", "property": "surface energy and band edges", "of": {"face": "(1 1 -1)", "terminations": ["S, with Cu at 0.47 Å beneath it as cut", "Hg, with Se at 0.73 Å beneath it as cut"]}, "method": {"name": "r²SCAN on a slab", "program": "dft"}, "notes": ["The cut breaks 2.9 Cu–S (2.27 Å), 2.9 Cu–Se (2.43 Å), 2.9 Hg–S (2.65 Å) and 2.9 Hg–Se (2.66 Å) bonds per nm², for the two new faces together.", "The slab's two sides differ, so its energy and stress are their means, and any pair of numbers is in the order of the terminations.", "The slab is bare and stoichiometric. A learned potential (PET-OMat) chose its cut.", "The values leave out spin–orbit coupling.", "The remaining notes are on the crystal's structure and ground state.", "r²SCAN puts Cu's and Ag's filled d levels too high, so such a compound's gap is typically 0.6 to 1.1 eV too narrow, and can close."], "caution": "Some of these results are doubtful; see the notes after them.", "values": {"mean_surface_energy_J_per_m2": null, "ionisation_energy_eV": null, "electron_affinity_eV": null}, "structure": {"cell": {"a": 8.026, "b": 8.051, "c": 6.669, "beta": 126.51}, "sites": [["Cu", "4b", 0, 0.2351, 0], ["Hg", "2a", 0.501, 0, 0.4883], ["Si", "2a", 1.0006, 0, 0.4774], ["Se", "2a", 0.6435, 0, 0.2122], ["Se", "4b", 0.1289, 0.2204, 0.7511], ["S", "2a", 0.0912, 0, 0.2314]], "relaxed_in": "r²SCAN", "starting_structure": "a calculated one from the Open Quantum Materials Database", "slab": {"atoms": 32, "thickness_A": 20.0, "surface_cell": {"a": 5.68, "b": 6.7, "gamma": 114.9}}}, "ground_state": {"method": "r²SCAN", "program": "dft", "energy_above_hull_meV_per_atom": 11, "magnetic_order": "none"}, "notes_on_the_results": {"notes": ["As cut, the slab seems to have an electric field inside, from a polar cut or from charge that passes between its sides, and it wasn't relaxed. Another termination of this face needn't have one. Such a field tilts a slab's levels, and makes its energy depend on its thickness. So its figures are unreliable, and none is given as a value."], "on_the_method": {"known_error": "None applies, since it gives no value."}}, "run_times": {"this_property": ["The learned potential PET-OMat, first guess at the structure, which DFT may not use (8 atoms): 11 s on 4 vCPUs (AMD EPYC).", "The learned potential PET-OMat, screening and relaxations of candidate slabs, 4 runs (at most 128 atoms): from 55 s (1 face) to 3.0 min (13 faces) on 16 vCPUs, summing to 5.9 min.", "r²SCAN single point, 23 runs: from 22 s (16 atoms, 105 k-points) to 6.1 min (64 atoms, 54 k-points, cell with vacuum) on 16 vCPUs (AMD EPYC), summing to 41 min.", "r²SCAN single point, 5 runs: from 21 s (8 atoms, 175 k-points) to 54 s (24 atoms, 9 k-points, cell with vacuum) on 4 vCPUs (AMD EPYC), summing to 2.8 min.", "r²SCAN relaxation in a fixed cell, 6 runs (cell with vacuum): from 40 s (24 atoms, 16 k-points, 5 steps) to 3.2 min (64 atoms, 12 k-points, 6 steps) on 16 vCPUs (AMD EPYC), summing to 12 min.", "r²SCAN single point with band energies, 3 runs (cell with vacuum): from 95 s (40 atoms, 25 k-points, bands at 20 k-points) to 3.5 min (64 atoms, 15 k-points, bands at 17 k-points) on 16 vCPUs (AMD EPYC), summing to 8.7 min.", "r²SCAN single point with band energies, 2 runs (8 atoms, bands at 1 k-point): 15 s (100 k-points) and 21 s (5×5×5 k-mesh) on 4 vCPUs (AMD EPYC).", "HSE06 single point with band energies (8 atoms, 100 k-points, bands at 3 k-points): 53 s on 16 vCPUs (AMD EPYC).", "HSE06 single point, 3 runs (cell with vacuum): from 8.7 min (24 atoms, 9 k-points) to 2.2 h (48 atoms, 6 k-points) on 16 vCPUs (AMD EPYC), summing to 4.2 h.", "Together these used 86 vCPU-hours.", "These runs were for 6 cuts of its faces together."]}}